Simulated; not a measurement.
{"formula": "K3Cu2Cl9", "space_group": "P-3m1", "property": "orbital make-up of the electronic states", "method": {"name": "r²SCAN, with Löwdin's projections of the states", "program": "our DFT code", "known_error": "In our tests on 61 crystals, our DFT code and VASP agreed within 0.05 eV on a centre and 1 point on a share nine times in ten, but another choice of orbitals often changes a share by 10 to 60% of itself, and typically moves a centre by 0.1 eV, or by 0.3 for an early metal's d and 0.7 for a metal's p."}, "notes": ["Our DFT code projects the states on free atoms' orbitals, made orthogonal by Löwdin's method, and our own script averages over energy, so counts and shares are approximate.", "A shell's centre is the mean energy of the middle 80% of its filled states, over all its element's atoms, and its marks are the means around their 10% and 90% points. Its count includes its share of the bonds, so a formally empty shell has one too.", "Energies are from the valence-band top, and states are counted down to −12 eV, or −17 for K 3p and Cl 3p. A shell may have gaps between its marks, so its centre is a mean and needn't be a level. Weight in a distant band can pull a mark far out, and the centre too.", "The shares of the highest filled and the lowest empty state are means over any states that are degenerate with them. Those within 0.3 eV can differ, since a flatter band nearby can outweigh that state.", "The rest of the states lies in shells that aren't named, such as most elements' outer s, or in no orbital, as between the atoms. Most metals' empty p shells aren't projected on, so their neighbours' counts and shares take in part of that weight.", "The remaining notes are on the crystal's structure and ground state.", "r²SCAN can choose the wrong magnetic order, or give one to a crystal that really has none."], "caution": "The crystal's structure or ground state is in some doubt; see the notes after the results.", "structure": {"cell": {"a": 6.796, "c": 8.394}, "sites": [["K", "1a", 0, 0, 0], ["K", "2d", "1/3", "2/3", 0.3467], ["Cu", "2d", "1/3", "2/3", 0.8288], ["Cl", "3e", 0.5, 0, 0], ["Cl", "6i", 0.1725, 0.8275, 0.6785]], "relaxed_in": "r²SCAN", "starting_structure": "a calculated one from the Alexandria database"}, "values": {"filled_shells": {"K 3p": {"electrons_per_atom": 6.0, "centre_eV": -11.54, "lower_mark_eV": -11.6, "upper_mark_eV": -11.5}, "Cu 3d": {"electrons_per_atom": 9.2, "centre_eV": -3.22, "lower_mark_eV": -4.4, "upper_mark_eV": -1.4}, "Cl 3p": {"electrons_per_atom": 5.5, "centre_eV": -1.63, "lower_mark_eV": -3.9, "upper_mark_eV": -0.3}}, "shares_within_0.3_eV_of_the_valence_band_top_percent": {"Cl 3p": 94, "Cu 3d": 5, "the rest": 1}, "shares_within_0.3_eV_of_the_conduction_band_bottom_percent": {"Cl 3p": 61, "Cu 3d": 35, "the rest": 4}, "shares_of_the_highest_filled_state_percent": {"Cl 3p": 95, "Cu 3d": 4, "the rest": 1}, "shares_of_the_lowest_empty_state_percent": {"Cl 3p": 56, "Cu 3d": 39, "the rest": 5}}, "ground_state": {"method": "r²SCAN", "program": "our DFT code", "energy_above_hull_meV_per_atom": 39, "magnetic_order": "antiferromagnetic"}, "notes_on_the_results": {"notes": ["The highest energy at which K 3p holds most of the states is −11.44 eV, and the next band begins 6.00 eV above that.", "The remaining notes are on the crystal's structure and ground state.", "Without a U, the gap in r²SCAN of a compound with moments on an open d shell can be several times too narrow."]}, "run_times": {"this_property": ["Our DFT code, r²SCAN single point with density of states (14 atoms, 100 k-points, 700-point k-mesh for the density of states, spin-polarised): 2.3 min on 16 vCPUs (Intel Xeon)."]}}